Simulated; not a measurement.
{"formula": "NH4BePO4", "space_group": "Pna2_1", "property": "refractive index and optical absorption", "method": {"name": "r²SCAN by independent particles, moved to HSE06's gap, without excitons, local fields, phonons or spin–orbit coupling", "program": "dft", "known_error": "In our tests on 54 crystals with direct gaps over 1.2 eV, it missed the refractive index measured below the gap by 3% on average, while Abbe numbers were about a quarter too high, and absorption near the edge was often only half the measured."}, "notes": ["The onsets share the error of HSE06's gap. In our tests on 19 crystals other than halides to which it gave over 6 eV, HSE06 missed the measured gap, mostly an edge of absorption, by 0.65 eV on average, and was usually too narrow.", "The remaining notes are on the crystal's structure and ground state.", "The gap in r²SCAN is typically 20 to 30% too narrow, by our tests."], "values": {"refractive_index_at_long_wavelengths": 1.56, "electronic_permittivity": 2.42, "refractive_index_at_589_nm": 1.57, "refractive_index_at_589_nm_by_polarisation": {"along a": 1.58, "along b": 1.56, "along c": 1.56}, "birefringence_at_long_wavelengths": 0.018, "birefringence_at_589_nm": 0.018, "abbe_number": 91, "onset_of_direct_absorption_at_1_per_μm_eV": 8.54, "onset_above_band_gap_eV": 1.42, "onset_of_direct_absorption_at_10_per_μm_eV": 9.19, "direct_absorption_at_589_nm_per_μm": 0, "efficiency_of_an_ideal_solar_cell_0.5_μm_thick_by_direct_absorption_percent": 0.0}, "structure": {"cell": {"a": 8.721, "b": 8.588, "c": 4.936}, "sites": [["N", "4a", 0.0039, 0.1946, 0], ["H", "4a", 0.0068, 0.2938, 0.1146], ["H", "4a", 0.01, 0.2251, 0.8001], ["H", "4a", 0.0976, 0.8627, 0.5436], ["H", "4a", 0.0993, 0.1295, 0.0539], ["Be", "4a", 0.1748, 0.4072, 0.4858], ["P", "4a", 0.1841, 0.5855, 0.9862], ["O", "4a", 0.0104, 0.6076, 0.9929], ["O", "4a", 0.2328, 0.455, 0.1833], ["O", "4a", 0.2357, 0.5383, 0.6986], ["O", "4a", 0.2385, 0.2373, 0.5673]], "relaxed_in": "r²SCAN", "starting_structure": "a calculated one from the Materials Project"}, "ground_state": {"method": "r²SCAN", "program": "dft", "energy_above_hull_meV_per_atom": 0, "magnetic_order": "none"}, "notes_on_the_results": {"notes": ["Every transition is moved up by 1.23 eV, which makes the least direct gap 7.13 eV, as in HSE06. That is also its band gap.", "The transition across r²SCAN's least direct gap, at Γ, is forbidden or nearly so: its Kane energy 2|p|²/m is under 0.01 eV. The first transition at that point whose mean Kane energy is 1 eV or more lies 1.51 eV higher.", "Direct absorption that is under 1 per μm, but can still matter in a thick piece, begins at the least direct gap of 7.13 eV.", "Some polarisation reaches 1 per μm at 8.45 eV, and at 8.74 eV all of them do, a spread of 0.29 eV. By axis, it is first reached at 8.47 eV along a, 8.74 eV along b and 8.45 eV along c.", "Up to 14 eV, the mean ε₂, smoothed, has a peak of 3.3 at 12.1 eV."]}, "run_times": {"this_property": ["HSE06 single point (44 atoms, 16 k-points): 21 s on 16 vCPUs (AMD EPYC).", "r²SCAN single point with independent-particle optics, 2 runs (44 atoms, 54 k-points): 25 s (1 k-point for the optics, 72 empty bands) and 2.4 min (103 empty bands) on 16 vCPUs (AMD EPYC).", "Together these used 51 vCPU-minutes."]}}